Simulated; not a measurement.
{"material": "amorphous Sc₀.₇Mg₀.₃O₀.₈₂N₀.₃₅ on monolayer WS₂", "family": "amorphous insulators on monolayer channels", "design": {"channel": "WS2", "host": "Sc", "guest": "Mg", "share": 0.3, "nitrogen": 0.3}, "what": "one periodic stack of partly crystallised Sc₀.₇Mg₀.₃O₀.₈₂N₀.₃₅ and monolayer WS₂, with two interfaces", "formula": "Mg18Sc42W12H8N22O52S24", "method": "A stack is periodic, with one perfect trigonal prismatic sheet of 12 formula units between the two faces of a film of the insulator. The film was melted and quenched alone by the learned potential PET-MAD, with every mass set to 25 u, and four hydrogens on each face, which extra anions balance (two H₂O in an oxide). Restraints kept it within 21 Å, the anions apart, and each hydrogen on an anion near its face. That potential, with D3's dispersion, laid the sheet on the film and set the stack's height. Then r²SCAN+rVV10 relaxed its atoms for up to about eight steps at Γ, and r²SCAN at one other k-point lined up the sheet and the film's middle by the potentials at their atoms. The insulator's edges are medians over 6 cells of the glass alone, which PET-MAD quenched and r²SCAN relaxed. They are from PBE0 with 1/ε∞ of exact exchange, in one snapshot of PET-MAD's zero-point and 300 K vibrations. The sheet is cut from the 2H crystal, as r²SCAN+rVV10 relaxes that. Its edges are the free sheet's in HSE06, each moved as spin–orbit coupling moves r²SCAN's. The code is our DFT code, but for the crystal, the spin–orbit shifts and the glass's ε∞, which are VASP's.", "check_against_measurements": {"summary": "This method failed its check, against 20 barriers for holes by photoemission on MoS₂ and WS₂ of one or more layers. A change of insulator was 1.31 eV off (root mean square), where 0.5 was allowed and predicting no change gives 1.28. The values were 1.0 eV off, and the worst, one each of TiO₂ and ZnO, 2.5 eV. Three changes of channel on silica were 0.95 eV off, against 0.57. Six conduction edges by internal photoemission were from 0.4 eV too low to 1.4 eV too high. These figures are from before hydrogen was tethered to the anions in the melt. The channel's gap, which the barrier for electrons subtracts, is unchecked, as are the density, the permittivity and the bonds.", "properties": {}}, "caveats": ["The barriers rest on the dipoles of the film's faces, which the potential and the assumed amount of hydrogen set, and the standard errors leave that out. The potential feels no long-range field, and nothing keeps a film unpolarised. So a stack's barriers are for the film's middle, between faces whose own can differ by 2 eV. An insulator that is grown on a sheet may meet it quite differently, and its screening of the sheet's gap isn't included.", "A stack has a gap if r²SCAN gives it over 0.3 eV at its one k-point. The others are averaged in, and the mean is unsound if they are the majority.", "By our own rule, a cell is partly crystallised if its cations' strongest Bragg peak is over half a perfect crystal's. Glassy ones have 0.15 to 0.4 of it, and some lie between.", "The hybrid's gaps of these glasses can miss those of real films by about 2 eV either way. Silica's is 9.9 eV against a measured 8.9 (Afanas'ev and Stesmans, 2000).", "The quick quench leaves defects in some films, such as molecules of water, or silicon with under four anions."], "this_stack": {"electron_barrier_ev": 2.291, "hole_barrier_ev": -0.191, "r2scan_gap_at_one_k_point_ev": 0.971}, "mean_of_all_stacks": {"electron_barrier_ev": 2.375, "hole_barrier_ev": -0.275, "percent_with_a_gap": 100.0}, "partly_crystallised": true, "strongest_bragg_peak_of_the_cations": 0.5, "closest_pair_across_without_hydrogen": {"atoms": "S–Mg", "angstrom": 2.62}, "hydrogens_on_no_anion": 0, "oxygens_with_two_or_more_hydrogens": 0, "quench_ps": 14.7, "structure_from_learned_potential": {"lattice_angstrom": [[10.97, 0.0, 0.0], [-5.485, 9.5, 0.0], [0.0, 0.0, 24.114]], "sites_fractional": [["W", 0.1273, 0.6674, 0.06], ["S", 0.7915, 0.333, 0.9962], ["S", 0.7951, 0.3366, 0.1241], ["W", 0.2914, 0.9978, 0.0617], ["S", 0.9613, 0.6663, 0.9942], ["S", 0.9608, 0.6684, 0.1246], ["W", 0.1283, 0.1667, 0.0595], ["S", 0.7935, 0.8339, 0.9932], ["S", 0.7939, 0.8343, 0.1236], ["W", 0.2942, 0.4995, 0.0604], ["S", 0.9618, 0.1689, 0.9944], ["S", 0.9617, 0.167, 0.1235], ["W", 0.4599, 0.8325, 0.0601], ["S", 0.1278, 0.5004, 0.996], ["S", 0.1269, 0.5003, 0.1248], ["W", 0.4605, 0.3357, 0.0616], ["S", 0.1286, 0.9999, 0.9953], ["S", 0.1247, 0.9993, 0.1251], ["W", 0.6271, 0.6668, 0.0592], ["S", 0.2955, 0.3339, 0.9953], ["S", 0.2922, 0.3329, 0.1255], ["W", 0.7936, 0.0002, 0.0588], ["S", 0.4591, 0.6658, 0.9952], ["S", 0.4614, 0.6668, 0.1248], ["W", 0.628, 0.1664, 0.0612], ["S", 0.2945, 0.8351, 0.9955], ["S", 0.2935, 0.8321, 0.1257], ["W", 0.794, 0.5021, 0.0599], ["S", 0.4589, 0.1661, 0.0001], ["S", 0.4607, 0.167, 0.1266], ["W", 0.9604, 0.8333, 0.059], ["S", 0.6259, 0.4988, 0.9952], ["S", 0.6285, 0.5028, 0.1253], ["W", 0.9606, 0.3342, 0.06], ["S", 0.6262, 0.0007, 0.9957], ["S", 0.6265, 0.9978, 0.1243], ["O", 0.162, 0.7936, 0.561], ["Sc", 0.7353, 0.3483, 0.8621], ["O", 0.6537, 0.4504, 0.3516], ["O", 0.8508, 0.5977, 0.5886], ["Sc", 0.3284, 0.2851, 0.5841], ["Sc", 0.4922, 0.1613, 0.5175], ["O", 0.5134, 0.4469, 0.6205], ["Sc", 0.7307, 0.715, 0.4573], ["O", 0.1171, 0.2872, 0.3323], ["N", 0.6429, 0.7278, 0.6723], ["N", 0.3915, 0.7453, 0.6229], ["N", 0.3608, 0.1105, 0.5904], ["Sc", 0.8965, 0.4823, 0.7405], ["O", 0.7585, 0.5384, 0.4782], ["O", 0.4018, 0.0191, 0.8031], ["O", 0.9074, 0.0497, 0.8514], ["O", 0.2192, 0.2276, 0.6622], ["O", 0.3631, 0.7035, 0.4952], ["Sc", 0.05, 0.2569, 0.6801], ["Sc", 0.5775, 0.0201, 0.8339], ["O", 0.2891, 0.4721, 0.5647], ["O", 0.433, 0.9034, 0.2797], ["O", 0.2555, 0.0167, 0.4727], ["Mg", 0.6263, 0.0567, 0.2865], ["Sc", 0.0358, 0.7405, 0.6444], ["Sc", 0.0631, 0.881, 0.4228], ["Sc", 0.2315, 0.6499, 0.5625], ["Sc", 0.5584, 0.8585, 0.6823], ["O", 0.3963, 0.7449, 0.7476], ["Mg", 0.7695, 0.8714, 0.8823], ["O", 0.0467, 0.9723, 0.7544], ["Sc", 0.9983, 0.2508, 0.8438], ["O", 0.6219, 0.8062, 0.3296], ["Sc", 0.9374, 0.1854, 0.2876], ["Sc", 0.7468, 0.1541, 0.7232], ["O", 0.9549, 0.3967, 0.8818], ["O", 0.5896, 0.6491, 0.5319], ["N", 0.586, 0.0559, 0.6585], ["Mg", 0.272, 0.8287, 0.7678], ["O", 0.5312, 0.5709, 0.4178], ["Sc", 0.8759, 0.9933, 0.7676], ["N", 0.766, 0.77, 0.8083], ["Mg", 0.5959, 0.2515, 0.6473], ["Sc", 0.1604, 0.9777, 0.5522], ["Sc", 0.4694, 0.3072, 0.3063], ["N", 0.2484, 0.6436, 0.8673], ["O", 0.3201, 0.2119, 0.7669], ["Sc", 0.2107, 0.0281, 0.8154], ["N", 0.8922, 0.6497, 0.7052], ["Sc", 0.0857, 0.3336, 0.529], ["O", 0.0394, 0.0696, 0.4151], ["Mg", 0.6609, 0.5452, 0.8202], ["Mg", 0.3209, 0.8584, 0.4607], ["Mg", 0.4873, 0.6178, 0.6091], ["O", 0.103, 0.7235, 0.4446], ["O", 0.9362, 0.5455, 0.3255], ["O", 0.1997, 0.3659, 0.8429], ["Mg", 0.4519, 0.1749, 0.8991], ["N", 0.7591, 0.9506, 0.5689], ["O", 0.613, 0.1446, 0.8956], ["O", 0.1137, 0.5808, 0.7619], ["Sc", 0.5735, 0.7456, 0.7914], ["O", 0.3033, 0.1364, 0.2803], ["N", 0.8019, 0.1382, 0.3534], ["O", 0.5708, 0.367, 0.7128], ["N", 0.8511, 0.5423, 0.8173], ["O", 0.267, 0.6042, 0.3579], ["O", 0.2265, 0.8698, 0.6897], ["Sc", 0.1374, 0.0853, 0.3274], ["N", 0.446, 0.3369, 0.5047], ["O", 0.1338, 0.1587, 0.535], ["Mg", 0.9444, 0.7303, 0.3144], ["N", 0.7794, 0.682, 0.2616], ["O", 0.4455, 0.4808, 0.3025], ["O", 0.9403, 0.4067, 0.4109], ["Sc", 0.8241, 0.3473, 0.4824], ["O", 0.0161, 0.4935, 0.5288], ["Mg", 0.9731, 0.666, 0.5137], ["Sc", 0.578, 0.8511, 0.5197], ["O", 0.1229, 0.8144, 0.8203], ["Sc", 0.8291, 0.8817, 0.634], ["O", 0.5738, 0.1953, 0.3125], ["Sc", 0.3017, 0.4421, 0.3631], ["N", 0.5702, 0.8367, 0.8675], ["Sc", 0.7765, 0.122, 0.6072], ["Sc", 0.2465, 0.6302, 0.6868], ["N", 0.2056, 0.3756, 0.4481], ["Sc", 0.3933, 0.5302, 0.4861], ["O", 0.0907, 0.5851, 0.6355], ["Mg", 0.4341, 0.7825, 0.3391], ["Sc", 0.9337, 0.7505, 0.7804], ["N", 0.7843, 0.171, 0.2312], ["N", 0.7131, 0.898, 0.4514], ["N", 0.8574, 0.057, 0.6769], ["O", 0.456, 0.5235, 0.7895], ["N", 0.8161, 0.3315, 0.6765], ["O", 0.96, 0.225, 0.7625], ["O", 0.9428, 0.8413, 0.4984], ["N", 0.1346, 0.8977, 0.3441], ["O", 0.9883, 0.2916, 0.6053], ["N", 0.5533, 0.3536, 0.8539], ["Mg", 0.1739, 0.0343, 0.6862], ["N", 0.641, 0.2524, 0.4376], ["Sc", 0.6333, 0.6276, 0.3307], ["Sc", 0.247, 0.2071, 0.4562], ["O", 0.9418, 0.0117, 0.2967], ["O", 0.2413, 0.4513, 0.71], ["Sc", 0.264, 0.5315, 0.7949], ["O", 0.6643, 0.9567, 0.7649], ["N", 0.8977, 0.205, 0.4885], ["O", 0.8355, 0.764, 0.3823], ["O", 0.6908, 0.3059, 0.5631], ["O", 0.5119, 0.9908, 0.5039], ["Sc", 0.9948, 0.2517, 0.4101], ["O", 0.3607, 0.2675, 0.3824], ["Mg", 0.0526, 0.6119, 0.8459], ["Sc", 0.5665, 0.3908, 0.4289], ["O", 0.0359, 0.9216, 0.6247], ["O", 0.431, 0.9252, 0.3911], ["Sc", 0.7625, 0.3424, 0.3557], ["Mg", 0.6225, 0.0531, 0.4253], ["Mg", 0.6893, 0.5663, 0.6794], ["Sc", 0.7987, 0.9379, 0.3666], ["O", 0.6975, 0.226, 0.7919], ["Sc", 0.3549, 0.9932, 0.3235], ["Sc", 0.383, 0.3714, 0.7148], ["O", 0.2656, 0.1384, 0.8806], ["Sc", 0.0856, 0.5952, 0.38], ["Mg", 0.5158, 0.2347, 0.778], ["Mg", 0.3569, 0.3307, 0.8434], ["Sc", 0.903, 0.4377, 0.6061], ["Sc", 0.6503, 0.4915, 0.5516], ["Sc", 0.8946, 0.0142, 0.501], ["Mg", 0.3787, 0.9441, 0.628], ["H", 0.7882, 0.764, 0.2387], ["H", 0.7693, 0.2491, 0.2164], ["H", 0.7681, 0.6078, 0.2335], ["H", 0.7846, 0.1174, 0.1969], ["H", 0.2563, 0.5921, 0.9009], ["H", 0.5059, 0.7906, 0.9006], ["H", 0.9939, 0.4127, 0.919], ["H", 0.3117, 0.7468, 0.8763]]}, "structure_after_r2scan": {"lattice_angstrom": [[10.97, 0.0, 0.0], [-5.485, 9.5, 0.0], [0.0, 0.0, 24.114]], "sites_fractional": [["W", 0.1183, 0.6798, 0.0637], ["S", 0.783, 0.3463, 0.9988], ["S", 0.7848, 0.3484, 0.1278], ["W", 0.2833, 0.0113, 0.0639], ["S", 0.9524, 0.6794, 0.9978], ["S", 0.9518, 0.6807, 0.1284], ["W", 0.1197, 0.1789, 0.0624], ["S", 0.7851, 0.8466, 0.9969], ["S", 0.7849, 0.8466, 0.1274], ["W", 0.2853, 0.5118, 0.064], ["S", 0.9521, 0.1802, 0.9975], ["S", 0.9541, 0.1789, 0.1268], ["W", 0.4507, 0.845, 0.0635], ["S", 0.1198, 0.5134, 0.9997], ["S", 0.1178, 0.5123, 0.1289], ["W", 0.4517, 0.347, 0.0635], ["S", 0.1189, 0.0121, 0.9976], ["S", 0.1173, 0.0123, 0.1286], ["W", 0.6178, 0.6792, 0.0629], ["S", 0.2861, 0.3468, 0.9976], ["S", 0.2846, 0.3445, 0.1287], ["W", 0.7841, 0.0127, 0.0625], ["S", 0.45, 0.678, 0.9985], ["S", 0.4521, 0.679, 0.1289], ["W", 0.618, 0.1784, 0.0638], ["S", 0.2846, 0.846, 0.9982], ["S", 0.2844, 0.8454, 0.1291], ["W", 0.7847, 0.5143, 0.0632], ["S", 0.4509, 0.1786, 0.0], ["S", 0.4512, 0.1792, 0.1288], ["W", 0.9524, 0.8467, 0.0628], ["S", 0.6178, 0.5128, 0.9977], ["S", 0.618, 0.5137, 0.1285], ["W", 0.9514, 0.3463, 0.0634], ["S", 0.6166, 0.0119, 0.9984], ["S", 0.6164, 0.0101, 0.1281], ["O", 0.1677, 0.7864, 0.562], ["Sc", 0.7407, 0.3742, 0.8699], ["O", 0.6568, 0.4423, 0.3498], ["O", 0.8514, 0.5927, 0.5907], ["Sc", 0.3319, 0.2755, 0.5838], ["Sc", 0.4913, 0.1485, 0.5113], ["O", 0.5211, 0.4241, 0.6233], ["Sc", 0.7348, 0.7045, 0.4558], ["O", 0.1185, 0.2791, 0.3324], ["N", 0.6454, 0.7168, 0.6665], ["N", 0.3921, 0.734, 0.6221], ["N", 0.3685, 0.1035, 0.5873], ["Sc", 0.8683, 0.4706, 0.747], ["O", 0.7633, 0.5292, 0.4776], ["O", 0.4318, 0.0443, 0.8095], ["O", 0.8496, 0.0779, 0.8439], ["O", 0.2277, 0.2232, 0.6614], ["O", 0.3633, 0.6911, 0.4947], ["Sc", 0.0593, 0.2491, 0.6763], ["Sc", 0.6297, 0.0508, 0.839], ["O", 0.292, 0.4589, 0.565], ["O", 0.4381, 0.896, 0.2757], ["O", 0.2619, 0.0099, 0.4716], ["Mg", 0.6314, 0.049, 0.2866], ["Sc", 0.0417, 0.7365, 0.6466], ["Sc", 0.0685, 0.8724, 0.4222], ["Sc", 0.2306, 0.6382, 0.5615], ["Sc", 0.5733, 0.8579, 0.6776], ["O", 0.3797, 0.7321, 0.7505], ["Mg", 0.7747, 0.892, 0.8779], ["O", 0.0482, 0.9834, 0.7565], ["Sc", 0.975, 0.2837, 0.8259], ["O", 0.6253, 0.7973, 0.3271], ["Sc", 0.9416, 0.1799, 0.2877], ["Sc", 0.743, 0.1574, 0.7153], ["O", 0.9548, 0.4145, 0.8871], ["O", 0.5915, 0.6358, 0.531], ["N", 0.5896, 0.047, 0.6491], ["Mg", 0.3137, 0.8657, 0.766], ["O", 0.5341, 0.562, 0.4162], ["Sc", 0.8647, 0.9932, 0.7621], ["N", 0.7643, 0.7857, 0.8059], ["Mg", 0.5824, 0.2292, 0.6319], ["Sc", 0.1627, 0.9687, 0.5513], ["Sc", 0.4716, 0.2983, 0.3061], ["N", 0.255, 0.6469, 0.8671], ["O", 0.3333, 0.2147, 0.765], ["Sc", 0.2178, 0.0339, 0.812], ["N", 0.9056, 0.6579, 0.7091], ["Sc", 0.0865, 0.3237, 0.53], ["O", 0.0424, 0.0602, 0.4146], ["Mg", 0.6486, 0.5421, 0.8107], ["Mg", 0.3266, 0.847, 0.4576], ["Mg", 0.4887, 0.6047, 0.608], ["O", 0.1081, 0.7148, 0.4444], ["O", 0.9403, 0.5373, 0.3256], ["O", 0.1749, 0.3454, 0.8388], ["Mg", 0.4516, 0.1613, 0.8916], ["N", 0.7619, 0.9363, 0.5643], ["O", 0.63, 0.1639, 0.9006], ["O", 0.0604, 0.497, 0.7767], ["Sc", 0.5612, 0.7507, 0.7961], ["O", 0.3056, 0.1278, 0.2789], ["N", 0.8047, 0.1282, 0.3526], ["O", 0.5977, 0.4259, 0.7356], ["N", 0.8515, 0.5611, 0.8231], ["O", 0.2709, 0.5964, 0.3566], ["O", 0.2386, 0.8746, 0.6894], ["Sc", 0.1413, 0.0786, 0.3269], ["N", 0.4479, 0.3302, 0.5027], ["O", 0.1359, 0.1496, 0.5345], ["Mg", 0.9486, 0.7209, 0.3145], ["N", 0.7865, 0.676, 0.2611], ["O", 0.4474, 0.4714, 0.3009], ["O", 0.9428, 0.3966, 0.4105], ["Sc", 0.8255, 0.3406, 0.4824], ["O", 0.0168, 0.4859, 0.5297], ["Mg", 0.9772, 0.6576, 0.5143], ["Sc", 0.5804, 0.8385, 0.5164], ["O", 0.1425, 0.8196, 0.8124], ["Sc", 0.8318, 0.8699, 0.63], ["O", 0.5754, 0.1858, 0.3116], ["Sc", 0.3046, 0.4345, 0.3624], ["N", 0.5738, 0.8498, 0.8718], ["Sc", 0.7769, 0.1083, 0.5984], ["Sc", 0.254, 0.6274, 0.6852], ["N", 0.2064, 0.3664, 0.4477], ["Sc", 0.3957, 0.5175, 0.4857], ["O", 0.0895, 0.5762, 0.6383], ["Mg", 0.4369, 0.7729, 0.3353], ["Sc", 0.9385, 0.7594, 0.7827], ["N", 0.7901, 0.1852, 0.2334], ["N", 0.7171, 0.8869, 0.4486], ["N", 0.8429, 0.0396, 0.6714], ["O", 0.4483, 0.5276, 0.7946], ["N", 0.7776, 0.3364, 0.6758], ["O", 0.9522, 0.2152, 0.7482], ["O", 0.9497, 0.8333, 0.498], ["N", 0.139, 0.89, 0.3433], ["O", 0.9824, 0.2863, 0.6068], ["N", 0.5504, 0.3591, 0.8584], ["Mg", 0.1756, 0.0304, 0.6864], ["N", 0.6434, 0.2439, 0.4352], ["Sc", 0.6348, 0.6179, 0.3293], ["Sc", 0.2485, 0.1979, 0.4554], ["O", 0.9465, 0.0061, 0.2947], ["O", 0.2456, 0.4479, 0.7085], ["Sc", 0.2543, 0.5215, 0.7955], ["O", 0.647, 0.9543, 0.7593], ["N", 0.8992, 0.1954, 0.4897], ["O", 0.84, 0.7547, 0.3814], ["O", 0.6943, 0.2965, 0.558], ["O", 0.5174, 0.9805, 0.5001], ["Sc", 0.9972, 0.2432, 0.4102], ["O", 0.3615, 0.258, 0.3812], ["Mg", 0.0584, 0.615, 0.8442], ["Sc", 0.5697, 0.3838, 0.4272], ["O", 0.0422, 0.9178, 0.6244], ["O", 0.4357, 0.9163, 0.3876], ["Sc", 0.7655, 0.3341, 0.3553], ["Mg", 0.6284, 0.0437, 0.4226], ["Mg", 0.7047, 0.5647, 0.6765], ["Sc", 0.8028, 0.9274, 0.3645], ["O", 0.7361, 0.2575, 0.794], ["Sc", 0.3595, 0.9855, 0.3206], ["Sc", 0.3967, 0.3827, 0.717], ["O", 0.2616, 0.1307, 0.8807], ["Sc", 0.0891, 0.5849, 0.3803], ["Mg", 0.5322, 0.2516, 0.7817], ["Mg", 0.3479, 0.3293, 0.8468], ["Sc", 0.8985, 0.43, 0.6089], ["Sc", 0.6542, 0.4828, 0.5505], ["Sc", 0.9002, 0.0039, 0.4978], ["Mg", 0.3787, 0.9308, 0.6233], ["H", 0.7942, 0.7589, 0.2393], ["H", 0.7678, 0.2643, 0.2307], ["H", 0.7714, 0.6009, 0.233], ["H", 0.7929, 0.1574, 0.1937], ["H", 0.2645, 0.5996, 0.9018], ["H", 0.5049, 0.8046, 0.9035], ["H", 0.9994, 0.41, 0.9209], ["H", 0.329, 0.7501, 0.8712]]}, "definitions": "The barrier for holes is the channel's valence edge less the insulator's, and that for electrons is the insulator's conduction edge less the channel's. By our own rule, the glass's valence edge passes over one filled level for every 20 anions, which in oxides usually puts it 0.2 to 0.7 eV under the highest, and with nitrogen can put it further. Its conduction edge passes over up to as many empty levels that are spread over fewer than ten atoms.", "run_times": ["r²SCAN and HSE06 on the channel in our DFT code, 2 runs (3 to 12 atoms): 22 to 28 s each on 16 vCPUs (AMD EPYC, Intel Xeon).", "melt, quench and vibrations of the glass with PET-MAD, 6 runs (115 atoms): 1,819 to 2,523 s each on 4 vCPUs (AMD EPYC).", "r²SCAN relaxation of the glass in our DFT code, 6 runs (115 atoms): 99 to 1,086 s each on 16 vCPUs (AMD EPYC, Intel Xeon).", "levels of the glass in our DFT code, once with HSE06 and twice with dielectric-dependent PBE0, 6 runs (115 atoms): 257 to 547 s each on 16 vCPUs (AMD EPYC).", "melt and quench of the film with PET-MAD, 16 runs (142 atoms): 1,561 to 2,789 s each on 4 vCPUs (AMD EPYC).", "relaxation of the sheet on the film with PET-MAD and D3, 16 runs (178 atoms): 333 to 704 s each on 4 vCPUs (AMD EPYC).", "r²SCAN+rVV10 relaxation of the stack in our DFT code, 16 runs (178 atoms): 73 to 138 s each on 16 vCPUs (AMD EPYC, Intel Xeon)."]}